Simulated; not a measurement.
{"fragment": "C6H6", "formula": "C6H6", "abbreviations": {"C6H6": "benzene, C6H6"}, "face": "Mo(111)", "about": "Part of a network of reactions for the thermal atomic layer deposition of Mo on itself. The slab was cut from the crystal at rev-vdW-DF2's lattice (a = 3.149 Å), and is 9.7 Å thick, with its lowest 50% of atoms held. In rev-vdW-DF2 its surface energy is 8% above that of the lowest face that was tried, (110). In rev-vdW-DF2's tests of this slab with Cl, CO and an adatom, a finer k-mesh than the energies' moved an energy of adsorption by up to 0.03 eV (1.5%), a wider cell (where the site was the same) by 0.010 eV (0.6%), and more held layers by 0.06 eV (3.7%), where the percentages are of those energies' mean size.", "method": "Plane-wave PAW DFT. rev-vdW-DF2 made the structures and vibrations, from starts that learned potentials proposed, and r²SCAN+rVV10, optB88-vdW and RPBE are single points on those structures. optB88-vdW is close kin to rev-vdW-DF2, so their agreement shows little, and RPBE has no dispersion, so it binds large fragments too weakly. A star marks what is adsorbed. Each fragment is alone in its cell on a clean face, where a film that grows is crowded and rough. Energies are electronic, with no zero-point energy unless they say so. The slab is Mo84, with its lowest 42 atoms held, in a cell of 1.20 nm² by 25 Å, with a dipole correction. Its k-mesh is 2×2 shifted for structures and 3×3 shifted for energies, which are extrapolated from a Gaussian smearing of 0.2 eV. Each energy had a search for lower electronic states. rev-vdW-DF2's also tested for a magnet, and the other methods have spin only where it found one. Free molecules and solids were relaxed in rev-vdW-DF2 too, in cells and meshes of their own, and each method has one cutoff for them and the slab. Atoms count as bonded within 1.22 times the sum of their covalent radii plus 0.1 Å, and hollows of different stacking aren't told apart. Wavenumbers are with the slab held still, so by the reduced mass the stretch of a bond to one of its atoms is too low, by up to about half where that atom is much the lighter.", "search": "The learned potential PET-MAD relaxed 112 starts, which were made by docking it at random sites. It then tried 96 changes to the lowest. Another learned potential relaxed 144 more starts. DFT relaxed 5 of the proposed structures.", "known_errors": ["Against 9 binding energies of H, O and small molecules on Ru, Rh and Ir, derived from measurements, the mean absolute error was 0.33 eV (29% of the mean size) in rev-vdW-DF2, 0.49 (43%) in r²SCAN+rVV10, 0.33 (29%) in optB88-vdW and 0.29 (25%) in RPBE. In rev-vdW-DF2, all of them were too strong. RPBE's error is mostly that of NH₃ and two alkanes, which it binds too weakly or not at all. In rev-vdW-DF2, 7 differences between them of over 0.2 eV (0.61 on average) were 25% off, and 100% had the right sign. So rev-vdW-DF2 missed our pass mark (0.2 eV and 25%, with differences under 50% off and 85% right in sign). Trends between faces are barely tested. No measured case had a halogen, a precursor or a large ligand, or was on Mo or a compound.", "A random 75 early fragments were searched again, about three times as hard and from another seed. In rev-vdW-DF2 that found a state over 0.1 eV lower (3% of a mean formation energy) in 6 of them, by at most 0.8 eV. The larger ones among them had had about 50 to 65 starts on PET-MAD, where later ones have 112."], "first_starts_that_became_something_else_on_PET-MAD": {"cyclo[CCHCHCHCHCH]* + H*": 6, "cyclo[CCHCCHCHCH]* + 2 H*": 1}, "adsorption_energy_eV": {"reaction": "C6H6(g) → C6H6*", "rev-vdW-DF2": -1.95, "r²SCAN+rVV10": -2.27, "optB88-vdW": -1.79, "RPBE": -0.43, "range": "1.84 eV, 114% of their mean size (0.48 eV without RPBE)", "signs": "agree"}, "formation_energy_eV": {"reaction": "6 CH4(g) → C6H6* + 9 H2(g)", "rev-vdW-DF2": 4.41, "r²SCAN+rVV10": 5.0, "optB88-vdW": 4.49, "RPBE": 6.57, "range": "2.16 eV, 42% of their mean size (0.59 eV without RPBE)", "signs": "agree"}, "desorption": {"about": "Whole, by detailed balance with an ideal gas, assuming that every collision sticks with no barrier, on 15 sites a nm². It may react sooner. The adsorbate's atoms vibrate harmonically on a rigid slab, with imaginary modes and those under 50 cm⁻¹ raised to that, which understates the entropy of what is loosely bound.", "°C": [200, 300, 400], "rev-vdW-DF2_zero_point_change_on_adsorbing_eV": -0.14, "free_energy_of_adsorption_at_10_Pa_eV": {"rev-vdW-DF2": [-0.82, -0.56, -0.31], "r²SCAN+rVV10": [-1.13, -0.88, -0.63], "optB88-vdW": [-0.65, -0.4, -0.15], "RPBE": [0.71, 0.96, 1.21]}, "log10_rate_constant_per_s": {"rev-vdW-DF2": [-4.7, -1.0, 1.5], "r²SCAN+rVV10": [-8.1, -3.8, -0.8], "optB88-vdW": [-3.0, 0.4, 2.8], "RPBE": [11.5, 12.4, 13.0], "range": [19.6, 16.2, 13.8], "range_without_RPBE": [5.1, 4.2, 3.6]}}, "in_rev-vdW-DF2": {"bonded": "C to 1 Mo (×6)", "bonds_to_the_slab_Å": {"C1–Mo(s)": [2.33], "C3–Mo(s)": [2.32], "C5–Mo(s)": [2.33], "C7–Mo(s)": [2.32], "C9–Mo(s)": [2.33], "C11–Mo(s)": [2.32]}, "own_bonds_Å": {"C1–C3": 1.46, "C3–C5": 1.45, "C5–C7": 1.47, "C7–C9": 1.45, "C1–C11": 1.45, "C9–C11": 1.46}, "bader_charge_e": -1.13, "bader_charges_e": {"C1": -0.22, "C3": -0.22, "C5": -0.22, "C7": -0.21, "C9": -0.21, "C11": -0.22}, "work_function_eV": {"clean": 4.27, "with_it": 3.84}, "d_band_centre_of_the_bonded_atoms_when_clean_eV": -0.09, "largest_move_of_a_slab_atom_Å": 0.13, "wavenumbers_cm-1": "141 145 146 216 237 238 399 400 538 539 541 614 616 693 740 742 802 826 899 901 963 1086 1087 1136 1267 1292 1335 1335 1357 1359 2979 2986 2988 3001 3002 3011", "poses_and_their_eV_above_it_on_the_structures_mesh": [["C to 1 Mo (×6)", 0.0], ["C to 1 Mo (×6)", 0.29], ["C to 2 Mo (×2); H to 1 Mo; C to 1 Mo (×3)", 0.39], ["C to 1 Mo (×3); C to 2 Mo (×2); H to 1 Mo", 0.39]], "structure_Å": "C1 0.00 0.00 1.79; H2 -0.16 -0.94 2.34; C3 1.38 0.49 1.79; H4 2.10 -0.14 2.34; C5 1.65 1.91 1.79; H6 2.54 2.24 2.34; C7 0.53 2.86 1.79; H8 0.72 3.80 2.34; C9 -0.83 2.38 1.79; H10 -1.56 2.99 2.34; C11 -1.10 0.94 1.79; H12 -2.00 0.64 2.34; Mo(s) -1.42 -0.53 0.03; Mo(s) 2.82 0.95 0.03; Mo(s) -0.58 3.88 0.02"}, "run_times": ["a search for a fragment's poses with the learned potential PET-MAD (96 atoms): 479 s on 16 vCPUs (Intel Xeon).", "relaxations with a learned potential, and not DFT (96 atoms): 27 s on one shared H100.", "rev-vdW-DF2 relaxation of a slab, 6 runs (84 to 96 atoms): 71 to 522 s each on 16 vCPUs (AMD EPYC, Intel Xeon).", "rev-vdW-DF2 single point on a slab, with a search for lower electronic states, 3 runs (84 to 96 atoms): 55 to 929 s each on 16 vCPUs (AMD EPYC, Intel Xeon).", "r²SCAN+rVV10 single point on a slab, with a search for lower electronic states, 2 runs (84 to 96 atoms): 183 to 350 s each on 16 vCPUs (AMD EPYC, Intel Xeon).", "optB88-vdW single point on a slab, with a search for lower electronic states, 2 runs (84 to 96 atoms): 62 to 81 s each on 16 vCPUs (AMD EPYC, Intel Xeon).", "RPBE single point on a slab, with a search for lower electronic states, 2 runs (84 to 96 atoms): 82 to 168 s each on 16 vCPUs (AMD EPYC, Intel Xeon).", "rev-vdW-DF2 force constants of an adsorbate by finite differences in the DFT code, 2 runs (96 atoms): 1,302 to 1,809 s each on 16 vCPUs (Intel Xeon)."]}